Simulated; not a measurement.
{"formula": "SmAm4Se5", "space_group": "R-3m", "property": "band gap", "method": {"name": "HSE06, without phonons or spin–orbit coupling", "program": "our DFT code", "known_error": "In our tests HSE06 left no gap in two magnets that are measured to have one of about 1 eV or more."}, "notes": ["The calculation keeps the crystal's symmetry, so it could miss a gap that needs orbitals or charges to order, or atoms to pair.", "The remaining notes are on the crystal's structure and ground state.", "Nearly all the compounds of Am from which the hull is built are copies of like elements' compounds, so a missing competing phase is likelier than usual.", "Sm is calculated as trivalent, with its 4f electrons held in the core, so their moment and levels are left out. Its PAW file is pslibrary's, regenerated with an added f projector that was set by agreement with VASP.", "A partly filled 5f shell has several states in r²SCAN, and a calculation can end in one that is up to 0.1 eV per atom above the lowest, with another gap and another ranking of the magnetic orders. In our tests, r²SCAN's volumes for metals with moments on americium ran from 4 to 15% too large. In our tests against measurement, r²SCAN bound trivalent americium too weakly, by about 0.8 eV for each Am atom, and tetravalent by 0.4. So it can make americium divalent where it really isn't.", "The ground state's moments on americium are the spins alone, without the orbital moments that spin–orbit coupling brings. In trivalent americium, the usual kind, the orbital moment cancels the spin, so americium may really have no moment.", "DFT can miss strong correlation in the 5f bands of americium, so the real states at the Fermi level may be quite different.", "The ground state's values with spin–orbit coupling are our DFT code's without it, plus the changes that VASP finds in r²SCAN, since our DFT code can't add it with our PAW files that hold 4f electrons in the core.", "r²SCAN+rVV10 can give a metal moments that are too large, or that the real one lacks, and can choose the wrong order."], "caution": "The crystal's structure or ground state is in some doubt; see the notes after the results.", "structure": {"cell": {"a": 4.21, "c": 51.706}, "sites": [["Sm", "3a", 0, 0, 0], ["Am", "6c", 0, 0, 0.2004], ["Am", "6c", 0, 0, 0.3992], ["Se", "3b", 0, 0, 0.5], ["Se", "6c", 0, 0, 0.0993], ["Se", "6c", 0, 0, 0.3011]], "relaxed_in": "r²SCAN+rVV10", "starting_structure": "a guess, made by putting other elements into another crystal's structure, with its cell estimated from like compounds, by learned potentials and a fit to DFT's volumes"}, "values": {"band_gap_eV": 0.0}, "ground_state": {"method": "r²SCAN+rVV10", "program": "our DFT code", "energy_above_hull_meV_per_atom": 2, "band_gap_eV": 0.0, "band_gap_with_spin_orbit_eV": 0.0, "magnetic_order_without_4f_moments": "ferromagnetic", "kind_of_order_is_decided_in_this_method": false}, "notes_on_the_results": {"notes": ["Neither spin has a gap at the Fermi level in HSE06.", "The remaining notes are on the crystal's structure and ground state.", "The magnetic order is undecided, since the lowest states are too close to rank with confidence.", "Spin–orbit coupling takes the ground state's density of states at the Fermi level from 0.28 to 0.38 per eV per atom."]}, "run_times": {"this_property": ["Our DFT code, HSE06 single point with band energies, unfinished (10 atoms, 100 k-points, bands at 9 k-points, spin-polarised): 5.0 h on 16 vCPUs (AMD EPYC).", "Our DFT code, PBEsol+U single point, 3 runs (10 atoms, 16 k-points, spin-polarised): 11 to 12 s each on 4 vCPUs (AMD EPYC), summing to 35 s.", "Our DFT code, PBEsol+U search for the lowest filling of the orbitals (10 atoms, 16 k-points, spin-polarised, light settings): 13 s on 4 vCPUs (AMD EPYC).", "Our DFT code, HSE06 single point with band energies (10 atoms, 100 k-points, bands at 9 k-points, spin-polarised): 2.7 h on 32 vCPUs (AMD EPYC).", "Together these used 165 vCPU-hours."]}}